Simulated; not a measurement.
{"formula": "LiTaO3", "space_group": "R3c", "property": "point defect", "of": {"defect": "Cl on O's site"}, "method": {"name": "HSE06 supercell at one k-point, with the atoms relaxed from where r²SCAN left them after a search in PBEsol, and corrected for its size, with r²SCAN's changes of energy in a larger supercell of 190 atoms", "program": "VASP 6.6.1, with our DFT code for the band gap and the permittivities, and pydefect 0.10.1 for the correction", "known_error": "Twenty donors' levels were 0.13 eV from measured ones on average, but the eight deeper than 0.1 eV were 0.3 off and the worst 1.2; those tests had no larger supercell and no relaxation in the hybrid."}, "notes": ["Charges from +1 to −1 were calculated, in a supercell of 80 atoms whose images lie 10.3 Å apart. There, at one mean-value k-point, away from Γ, VASP relaxed twelve defect structures with PBEsol, and then, with r²SCAN, the best at each charge that the defect held. A relaxation stops, often at its first step in the second functional, once it is predicted to gain under 4 meV more in the first or 8 meV in the second, and that gain is counted. One that runs out of steps may have up to 50 meV left. The size correction (after Kumagai and Oba) uses a static permittivity of 33 to 39 by axis.", "Only the nearest neighbours are listed, so longer bonds may be left out.", "In such a compound of Ta, HSE06's gap may be too wide as well as too narrow, and the levels' depths err with it.", "The remaining notes are on the crystal's structure and ground state.", "In a wide-gap oxide of Ti, V, Nb, Ta, Mo or W, the gap in r²SCAN is typically 0 to 15% below the measured edge of absorption, by our tests.", "With spin–orbit coupling a gap in r²SCAN is usually too narrow, so it needn't be nearer the real one than the gap without."], "caution": "The crystal's structure or ground state is in some doubt; see the notes after the results.", "values": {"host_band_gap_eV": 5.41, "stable_charges": [1, 0], "further_charges_may_be_stable": true, "transition_levels": [{"charges": "+1/0", "above_valence_band_eV": 5.1, "below_conduction_band_eV": 0.3}], "capture_of_a_carrier": {"charge_before": 0, "captures": "hole", "zero_phonon_line_eV": 5.1, "relaxation_energy_eV": 0.89, "mean_phonon_energy_meV": 87, "huang_rhys_factor": 10.2, "classical_barrier_to_nonradiative_capture_eV": 5.02, "emission_peak_if_radiative_eV": 4.22, "emission_width_at_300_K_eV": 0.68}}, "structure": {"cell": {"a": 5.136, "c": 13.8}, "sites": [["Li", "6a", 0, 0, 0], ["Ta", "6a", 0, 0, 0.2168], ["O", "18b", 0.0471, 0.3437, 0.2856]], "relaxed_in": "r²SCAN", "starting_structure": "a measured one from the Crystallography Open Database"}, "ground_state": {"method": "r²SCAN", "program": "our DFT code", "energy_above_hull_meV_per_atom": 0, "magnetic_order": "none"}, "notes_on_the_results": {"notes": ["VASP then relaxed the perfect cell and two of the defect's structures in HSE06, on the same lattice. The perfect cell's atoms moved by up to 0.02 Å, which gained 0.08 eV, and the defect's structures were given the same moves beforehand. The valence-band top is the perfect cell's highest level, moved by r²SCAN's step from its k-point to the true top. The gap of 5.41 eV is HSE06's by our DFT code on r²SCAN's structure, plus the 0.02 eV by which relaxing widened it at the cell's k-point. These values leave out spin–orbit coupling, which narrows the ground state's gap by 0.13 eV.", "With r²SCAN, VASP also relaxed the states that are stable or nearly so in a larger supercell, of 190 atoms whose images lie 13.7 Å apart, and corrected them likewise. That changed their energies by −0.08 eV at +1 and −0.13 eV at 0. HSE06 wasn't run in that cell, and its energies at those charges are given the same changes.", "As the Fermi level rises through the gap, the defect's charge goes from +1 to 0. (+1/0) lies 5.10 eV above the valence-band top and 0.30 eV below the conduction-band bottom. No negative state was found to be stable in the gap (but no starting structure put a second electron into the first one's distortion).", "Counting from the valence-band top, the study from r²SCAN's energies, in HSE06's gap of 5.39 eV on r²SCAN's structure, has (+1/0) at 4.84 eV. That study's energy at a charge of 0 isn't plain r²SCAN's, whose self-interaction tends to spread a carrier. The trapped electron's energy is taken from its orbital, as calculated in the same structure without that carrier.", "At a charge of +1, it has 2 Li at 2.19 to 2.50 Å and 2 Ta at 2.41 to 2.45 Å, where O had 2 Ta at 1.90 to 2.07 Å and 2 Li at 2.05 to 2.28 Å, and lies 0.4 Å off the site. At a charge of 0, with one unpaired electron and 71% of the atoms' spin on one Ta, it has 2 Li at 2.19 to 2.48 Å and 2 Ta at 2.36 to 2.44 Å, where O had 2 Ta at 1.90 to 2.07 Å and 2 Li at 2.05 to 2.28 Å, and lies 0.4 Å off the site.", "The defect's own relaxation in HSE06 gained 0.01 eV at +1 and 0.01 eV at 0. With self-interaction taken out, the study in r²SCAN traps an electron 0.54 eV from the conduction-band bottom, at a charge of 0. Methods can differ by half an eV or more on such a carrier, even on one structure.", "At a charge of 0 the defect can capture a hole from the valence-band top, which frees 5.10 eV. The atoms then move, by 1.9 amu^½ Å in mass-weighted distance, and give 0.89 eV to phonons, so the emission peaks at 4.22 eV. Of that relaxation, 0.37 eV is the correction for the cell's size, mostly for the ions' polarisation beyond it. The motion and its forces are only those within the cell. By the forces that set off that motion, the phonons' mean energy is 87 meV, and so the Huang–Rhys factor is 10. That makes the band 0.65 eV wide at half its height in the cold, and 0.68 eV at 300 K. The two states' parabolas cross 5.0 eV up, which is the classical barrier to capture without light. Any error in HSE06's gap passes into these energies. Stiff modes rule the phonons' mean energy, so the Huang–Rhys factor is a lower bound. In our one test, HSE06 put the emission of C in GaN 0.6 eV too low.", "The remaining notes are on the crystal's structure and ground state.", "Learned potentials relaxed some other structures of this formula and put them higher, and DFT didn't calculate them, so one may still be lower."]}, "run_times": {"this_property": ["Our DFT code, r²SCAN single point (10 atoms, 108 k-points): 4 s on 4 vCPUs (Intel Xeon 6975P-C).", "Our DFT code, HSE06 single point with band energies (10 atoms, 4×4×4 k-mesh, bands at 3 k-points): 14 s on 16 vCPUs (Intel Xeon).", "Our DFT code, r²SCAN single point with band energies (10 atoms, 6×6×6 k-mesh, bands at 4 k-points): 6 s on 4 vCPUs (AMD EPYC 9R45).", "Our DFT code, r²SCAN DFPT Γ-point phonons, permittivity and Born charges with their ground state (10 atoms, 108 k-points, 108-point k-mesh for the density and further k-points of its own for the field's response): 42 s on 4 vCPUs (Intel Xeon Platinum 8259CL).", "pydefect, finite-size charge corrections, 22 runs: 2 to 3 s each on 4 vCPUs, summing to 47 s.", "Its runs, timed or not, include those on the perfect crystal, and the semilocal search for the defect's structures."]}}